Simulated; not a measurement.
{"formula": "Ru2As3P", "space_group": "Pm", "property": "dielectric response", "method": {"name": "r²SCAN perturbation theory, at 0 K", "program": "dft"}, "notes": ["In our tests on crystals that have gaps under 1.5 eV and no Pb or Bi, the electronic permittivity was up to 40% off.", "The indices and the reflectance, at normal incidence, hold well below the gap and above the vibrations, and the polarisability is by Clausius and Mossotti's relation. A single permittivity is a mean over directions, and the single index and the reflectance follow from the mean electronic permittivity. The principal indices are listed lowest first, and the birefringence is their spread.", "Tensors have x along a and y in the plane of a and b, and a Born tensor is that of the atom at its site's listed position, with a row for each direction of the field. An element's sites are numbered in the structure's order.", "The listed frequencies are harmonic, at Γ and transverse, with each degenerate set given once. Stability away from Γ wasn't calculated.", "The static permittivity is for a cell that keeps its shape, so it leaves out any part from a piezoelectric strain."], "caution": "Some of these results are doubtful; see the notes after them.", "structure": {"cell": {"a": 5.358, "b": 2.974, "c": 6.131, "beta": 90.84}, "sites": [["Ru", "1a", 0, 0, 0], ["Ru", "1b", 0.482, 0.5, 0.4851], ["As", "1a", 0.1577, 0, 0.6285], ["As", "1a", 0.8163, 0, 0.3608], ["As", "1b", 0.6494, 0.5, 0.8681], ["P", "1b", 0.3142, 0.5, 0.1279]], "relaxed_in": "r²SCAN", "starting_structure": "a calculated one from the Open Quantum Materials Database"}, "values": {"static_permittivity": 31.1, "electronic_permittivity": 19.3, "ionic_permittivity": 11.8, "refractive_index": 4.39, "principal_refractive_indices": [4.045, 4.409, 4.702], "birefringence": 0.657, "reflectance_below_the_gap": 0.396, "electronic_polarisability_Å3_per_formula_unit": 20.0, "static_permittivity_tensor": [[29.0, 0, 0.8], [0, 34.7, 0], [0.8, 0, 29.7]], "electronic_permittivity_tensor": [[19.5, 0, -0.2], [0, 16.4, 0], [-0.2, 0, 22.1]], "born_charges_e": [{"site": "Ru1", "mean": -5.95, "tensor": [[-5.88, 0, -0.39], [0, -6.74, 0], [-1.33, 0, -5.21]]}, {"site": "Ru2", "mean": -5.97, "tensor": [[-6.13, 0, 0.2], [0, -6.79, 0], [0.96, 0, -4.99]]}, {"site": "As1", "mean": 2.93, "tensor": [[2.96, 0, -0.04], [0, 3.4, 0], [0.15, 0, 2.43]]}, {"site": "As2", "mean": 3.01, "tensor": [[2.97, 0, -0.12], [0, 3.39, 0], [0.22, 0, 2.65]]}, {"site": "As3", "mean": 2.8, "tensor": [[2.8, 0, 0.22], [0, 3.46, 0], [0.06, 0, 2.13]]}, {"site": "P", "mean": 3.18, "tensor": [[3.29, 0, 0.14], [0, 3.27, 0], [-0.05, 0, 2.98]]}], "infrared_active_frequencies_cm-1": [136, 157, 166, 176, 190, 200, 210, 233, 250, 262, 279, 285, 292, 360, 413], "permittivity_that_each_adds": [0.11, 0.01, 0.58, 2.0, 0.56, 1.69, 0.5, 0.31, 1.41, 2.29, 0.07, 0.43, 1.06, 0.43, 0.38], "other_optical_frequencies_cm-1": [], "highest_polar_longitudinal_frequency_cm-1": 427}, "ground_state": {"method": "r²SCAN", "program": "dft", "energy_above_hull_meV_per_atom": 12, "magnetic_order": "none"}, "notes_on_the_results": {"notes": ["The k-mesh may be coarse for the vibrations. It wasn't refined further, since a small error in their forces would change the static permittivity by under 4%.", "The least direct gap is only 0.97 eV in r²SCAN, whose gaps are usually too narrow, so the electronic permittivity and the figures that grow with it may be too large. In our tests r²SCAN's ε∞ was 7% above measurement in GaAs, but 29% in Cu₂O, whose band edge has d states.", "Of the 11.8 that the ions add to the mean permittivity, 2.29 comes from the vibration at 262 cm⁻¹ (kinetic energy 81% P and 17% Ru), 2.00 from that at 176 cm⁻¹ (71% Ru and 25% As) and 1.69 from that at 200 cm⁻¹ (65% Ru and 28% As). The lowest vibration that adds 0.1 or more is at 136 cm⁻¹ (97% As), and adds 0.11. The polar vibrations' mean frequency, weighted by what each adds and taken over inverse squares, is 219 cm⁻¹.", "The lowest optical vibration's kinetic energy is 97% As, and the highest one's 85% P.", "The remaining notes are on the crystal's structure and ground state.", "In r²SCAN, a gap as narrow as this crystal's is often half the real one, or less."], "on_the_method": {"known_error": "In our tests against measurements, in r²SCAN, electronic permittivities over 5, in transition metals' compounds, were typically 16% too high (12 crystals), and static ones from 20 to 40 were 16% off (20, mostly measured at room temperature)."}}, "run_times": {"this_property": ["r²SCAN DFPT Γ-point phonons, permittivity and Born charges with their ground state (6 atoms, 216 k-points, 900-point k-mesh for the density and further k-points of its own for the field's response): 78 s on 16 vCPUs (AMD EPYC)."]}}